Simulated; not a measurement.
{"formula": "Pd5Ag", "space_group": "Cmmm", "property": "optical response and colour of a metal", "method": {"name": "r²SCAN", "program": "dft", "known_error": "In our tests on 21 metals, its reflectance near 633 nm missed the measured one by 4 percentage points in the median, but by 19 to 28 in copper, TiN and AuAl₂, and in an earlier test by 38 in VN."}, "notes": ["The spectrum is that of independent particles, without local fields or spin–orbit coupling. The free electrons' damping isn't calculated, but taken as 0.1 eV. The transitions between bands are smeared by 0.1 eV, and their lifetimes, which would smooth peaks and dips, are left out.", "A reflectance is a flat surface's at normal incidence, and the colour is that of its mirror reflection in daylight. They and ε are means over polarisations. The film is free-standing and has that mean ε, and the sunlight is AM1.5G. The sphere is far smaller than the wavelength, and a value for a range is a mean over photon energy.", "These are the figures of the magnetic order that is given, and can change much with that order. The plasma energy and colour can be far off if the moments are false.", "The lowest plasmon is taken as the first energy at which ε₁ rises through zero with an ε₂ under 2, or under 5 if that zero is sharp. The strongest peak of energy loss can lie far higher."], "caution": "The crystal's structure or ground state is in some doubt; see the notes after the results.", "structure": {"cell": {"a": 3.937, "b": 11.882, "c": 3.923}, "sites": [["Pd", "2a", 0, 0, 0], ["Pd", "4i", 0, 0.3315, 0], ["Pd", "4j", 0, 0.167, 0.5], ["Ag", "2c", 0.5, 0, 0.5]], "relaxed_in": "r²SCAN", "starting_structure": "a calculated one from the Alexandria database"}, "values": {"unscreened_plasma_energy_of_free_electrons_eV": 5.51, "least_unscreened_plasma_energy_over_polarisations_eV": 5.21, "polarisation_of_plasmon_and_onset": "along a", "lowest_plasmon_eV": 7.47, "interband_onset_eV": null, "reflectance_percent": {"450 nm": 62, "550 nm": 66, "633 nm": 69, "650 nm": 70}, "permittivity_at_633_nm": {"ε1": -13, "ε2": 18}, "interband_ε2": {"0.5 eV": 88, "0.75 eV": 54, "1 eV": 40, "1.25 eV": 30, "1.5 eV": 25, "2 eV": 17, "3 eV": 9.4, "5 eV": 5.0}, "plasmonic_quality_−ε1/ε2_at_633_nm": 0.73, "colour_CIELAB": {"L*": 85, "a*": 0, "b*": 4, "C*": 4}, "sunlight_absorbed_by_an_opaque_piece_percent": 28, "daylight_through_a_10_nm_film_percent": 24, "width_of_hyperbolic_range_eV": 0.0, "absorption_of_a_small_sphere_in_water_um2_per_um3": {"400 to 700 nm": 18, "700 to 1350 nm": 3.6}, "mean_interband_ε2_from_800_to_2500_nm": 43}, "ground_state": {"method": "r²SCAN", "program": "dft", "energy_above_hull_meV_per_atom": 11, "magnetic_order": "ferromagnetic", "kind_of_order_is_decided_in_this_method": false}, "notes_on_the_results": {"notes": ["The free electrons' plasma energy is 5.51 eV (5.8 along a, 5.2 along b and 5.5 along c). The plasmon is given for light polarised along a, where the crystal conducts best. With the transitions between bands, the lowest plasmon lies at 7.47 eV, where that polarisation's ε₁ rises through zero and ε₂, with the free electrons' part, is 1.7. By axis, the lowest plasmons are: 7.47 eV along a, 7.49 eV along b and 7.47 eV along c.", "For light polarised along a, the ε₂ of the transitions between bands is already over 1 at 0.3 eV, the lowest energy that is looked at, so no onset is given. A clear window, in which it stays under 1 just above the plasmon, is looked for only where the plasmon lies under 5 eV.", "At 633 nm, depending on the polarisation, it reflects 69% along a, 68% along b and 70% along c, a contrast of 2 points.", "The absorption of a small sphere of it in water has no strong, clear peak between 0.5 and 5 eV, but rises to 103 μm² per μm³ by 5 eV. The sphere's plasmon needs ε₁ near −3.5 and a small ε₂.", "The remaining notes are on the crystal's structure and ground state.", "The magnetic order is undecided, since the lowest states are too close to rank with confidence. DFT often gives a metal weak moments that the real one lacks, so this one's may not be real."]}, "run_times": {"this_property": ["r²SCAN single point with independent-particle optics (6 atoms, 972 k-points, 111 bands, k·p interpolation between the k-points, spin-polarised): 3.8 min on 4 vCPUs (AMD EPYC)."]}}